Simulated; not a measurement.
{"formula": "Sn", "space_group": "I4_1/amd", "property": "dilute substitutional solute", "of": {"solute": "Sb"}, "method": {"name": "r²SCAN supercell, relaxed in a fixed cell and corrected for its strain", "program": "dft", "known_error": "In pure non-magnetic metals, plain r²SCAN missed 22 measured heats of solution by 0.13 eV on average and up to 0.5, 32 changes of volume by 0.6 Å³ and up to 3.8, with transition metals' the worst, and 18 bindings with a vacancy by 0.07 eV and up to 0.2, and all three heats at saturation were 0.3 to 0.7 eV too high."}, "notes": ["One atom of Sb took the place of one of Sn in a supercell of 48 atoms that repeats every 11.8 Å, and the atoms were relaxed in the fixed cell.", "No site between the atoms was calculated. Each relaxation kept its starting symmetry, so a lower form with less would have been missed. Zero-point motion and the entropy of vibrations are left out.", "The values leave out spin–orbit coupling.", "The remaining notes are on the crystal's structure and ground state.", "A real form can lie above another if it is made at high pressure or temperature. DFT can also misrank two forms, as r²SCAN puts rutile above anatase, and hcp Co above bcc.", "r²SCAN puts grey tin, the reference for Sn, about 0.1 eV per atom too far below white tin, the metal (against the real difference in Mehl et al., arXiv:2010.07168). So a metal's formation energy can be about 0.1 eV too high for each Sn atom, as our fit to measured intermetallics also finds, with a wide scatter. That changes its energy above the hull only where elemental Sn is a competing phase."], "caution": "The crystal's structure or ground state is in some doubt; see the notes after the results.", "values": {"replaces": "Sn", "heat_of_solution_from_its_element_eV": 0.11, "the_same_with_the_replaced_atom_put_in_its_reference_form_eV": -0.01, "heat_of_solution_at_saturation_eV": null, "change_of_volume_Å3_per_solute_atom": 1.9, "strongest_binding_with_a_neighbouring_vacancy_eV": 0.09}, "structure": {"origin_choice": 2, "cell": {"a": 5.881, "c": 3.19}, "sites": [["Sn", "4a", 0, 0.75, 0.125]], "relaxed_in": "r²SCAN", "starting_structure": "a measured one from the Crystallography Open Database"}, "ground_state": {"method": "r²SCAN", "program": "dft", "energy_above_hull_meV_per_atom": 126, "magnetic_order": "none"}, "notes_on_the_results": {"notes": ["Its heat of solution is −0.01 eV, counted from rhombohedral Sb (space group R-3m). At saturation the heat is 0.03 eV, with a chemical potential, counted from the element at 0 K, of −0.04 eV for Sb, in equilibrium with solid SnSb (structure by analogy). That heat depends on how stable solid SnSb really is, for which only a predicted structure was used. The heats in these notes put the replaced atom in its element's reference form, which by this method lies 126 meV per atom below the host. That lowers them by as much, or by more where a compound sets one. The heat at saturation isn't settled for this form of the host, and is only for information.", "Relaxing moves the nearest atoms: 6 Sn by 0.02 Å outwards on average. By the cell's stress and the host's bulk modulus, each atom of Sb would swell the crystal by 1.9 Å³, or 7% of a mean atom's volume. No moment was put on the solute.", "Its binding energy with a vacancy of Sn at 3.05 Å is 0.09 eV, so they attract. There the Sb moves 0.02 Å away from the empty site. With other neighbours it is 0.08 eV for Sn at 3.19 Å. Each is counted from the solute and the vacancy in cells of their own, with every cell corrected for its strain.", "The remaining notes are on the crystal's structure and ground state.", "Another structure of this formula, a measured one (COD 9008568) in space group Fd-3m, lies 126 meV per atom below the crystal."]}, "run_times": {"this_property": ["Choice of a supercell: 3 s on 16 vCPUs (Intel Xeon).", "r²SCAN single point, 3 runs (2 atoms, 3,000 k-points): 8 s each on 4 vCPUs (AMD EPYC), summing to 24 s.", "r²SCAN single point, 4 runs (5×5×5 k-mesh): from 79 s (48 atoms) to 2.3 min (47 atoms) on 16 vCPUs (AMD EPYC), summing to 7.2 min.", "r²SCAN relaxation in a fixed cell, 8 runs (16 k-points): from 28 s (48 atoms, 3 steps) to 54 s (47 atoms, 5 steps) on 16 vCPUs (AMD EPYC), summing to 5.0 min.", "Together these used 3.3 vCPU-hours.", "Its runs, timed or not, include those on the perfect crystal, but not any shared ones behind its elements' energies and its competing phases."]}}